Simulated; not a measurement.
{"formula": "Bi2Se2S", "space_group": "R3m", "property": "point defect", "of": {"defect": "N on Se's site", "site": ["Se", "3a", 0, 0, 0.3876]}, "method": {"name": "HSE06 supercell at one k-point, with the atoms held where r²SCAN+rVV10 left them after a search in PBEsol, and corrected for its size", "program": "VASP 6.6.1, with our DFT code for the band gap and the permittivities, and pydefect 0.10.1 for the correction"}, "notes": ["Charges from +3 to −1 were calculated, in a supercell of 50 atoms whose images lie 10.9 Å apart. There, at one mean-value k-point, away from Γ, VASP relaxed 16 defect structures with PBEsol, and then, with r²SCAN+rVV10, the best at each charge that the defect held. A relaxation stops, often at its first step in the second functional, once it is predicted to gain under 4 meV more in the first or 8 meV in the second, and that gain is counted. One that runs out of steps may have up to 50 meV left. The size correction (after Kumagai and Oba) uses a static permittivity of 13 to 83 by axis. Of two sites it is on the one that is lowest at a charge of −1, by 0.68 eV in PBEsol. Its other charges were started only there, and on another site its levels may differ.", "Only the nearest neighbours are listed, so longer bonds may be left out.", "The remaining notes are on the crystal's structure and ground state.", "The ground state's two gaps alone don't show whether spin–orbit coupling has inverted the bands.", "Without spin–orbit coupling, the gap in r²SCAN+rVV10 of a compound of Pb, Bi or Po can be far wider than the real one, as it is in PbTe and Bi₂Te₃.", "With spin–orbit coupling a gap in r²SCAN+rVV10 is usually too narrow, unless the bands are inverted, so it needn't be nearer the real one than the gap without."], "values": {"host_band_gap_eV": 1.11}, "structure": {"cell": {"a": 4.104, "c": 28.899}, "sites": [["Bi", "3a", 0, 0, 0], ["Bi", "3a", 0, 0, 0.1981], ["Se", "3a", 0, 0, 0.3876], ["Se", "3a", 0, 0, 0.5985], ["S", "3a", 0, 0, 0.8168]], "relaxed_in": "r²SCAN+rVV10", "starting_structure": "a calculated one from the Open Quantum Materials Database"}, "ground_state": {"method": "r²SCAN+rVV10", "program": "our DFT code", "energy_above_hull_meV_per_atom": 23, "magnetic_order": "none"}, "notes_on_the_results": {"notes": ["VASP then ran HSE06 on four of the defect's structures and on the perfect cell, with the atoms held. Those are the states that were stable in r²SCAN or might become so, and the hybrid hasn't tested any other charge. The valence-band top is the perfect cell's highest level, moved by r²SCAN's step from its k-point to the true top, and the gap of 1.1 eV is HSE06's by our DFT code. These values leave out spin–orbit coupling, which narrows the ground state's gap by 0.65 eV.", "As the Fermi level rises through the gap, the defect's charge goes from +1 to −1. (+1/−1) lies 0.19 eV above the valence-band top and 0.92 eV below the conduction-band bottom. It takes more than one electron at once (negative U), and there the charge 0 lies 0.19 eV higher by a hydrogen-like estimate.", "Counting from the valence-band top, the study from r²SCAN+rVV10's energies, in the same gap, has (+1/−1) at 0.02 eV.", "At a charge of −1, it has 3 Bi at 2.23 Å, where Se had 3 Bi at 2.84 Å, and lies 0.7 Å off the site. At a charge of +1, it has 3 Bi at 2.23 Å, where Se had 3 Bi at 2.84 Å, and lies 0.7 Å off the site, and 2 S atoms have moved 1.1 to 1.2 Å towards the defect's site, and two S have formed a bond of 2.07 Å.", "The remaining notes are on the crystal's structure and ground state.", "The crystal lies 23 meV per atom above another structure of this formula, one built by analogy with a form of Bi₂Te₂S, in space group R-3m."], "on_the_method": {"known_error": "Only two deep acceptors' levels were checked, which were 0.06 and 0.13 eV deeper than measured."}}, "run_times": {"this_property": ["Our DFT code, r²SCAN single point, 2 runs (5 atoms): 7 s (100 k-points) and 9 s (338 k-points) on 4 vCPUs (AMD EPYC).", "Our DFT code, r²SCAN single point with band energies, 2 runs (5 atoms, 200 k-points): 10 s (bands at 7 k-points) and 19 s (bands at 104 k-points) on 4 vCPUs (AMD EPYC).", "Our DFT code, HSE06 single point with band energies (5 atoms, 121 k-points, bands at 5 k-points): 90 s on 16 vCPUs (AMD EPYC).", "Our DFT code, r²SCAN single point with band energies (5 atoms, 144 k-points, bands at 4 k-points): 7 s on 4 vCPUs (AMD EPYC).", "Our DFT code, r²SCAN DFPT Γ-point phonons, permittivity and Born charges with their ground state (5 atoms, 200 k-points, 675-point k-mesh for the density and further k-points of its own for the field's response): 69 s on 16 vCPUs (AMD EPYC).", "pydefect, finite-size charge corrections, 24 runs: 2 to 4 s each on 4 vCPUs (AMD EPYC), summing to 67 s.", "Its runs, timed or not, include those on the perfect crystal, and the semilocal search for the defect's structures."]}}